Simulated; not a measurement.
{"formula": "Tl6SCl4", "space_group": "P4/mnc", "property": "relaxed structure and formation energy", "method": {"name": "r²SCAN+rVV10", "program": "our DFT code", "known_error": "On compounds with a large volume per atom in our tests, it missed measured formation enthalpies by 0.06 eV per atom and volumes by 1.7% on average. Its competing phases and elements may have used any of our builds. Put on one zero, their energies agreed within 0.13 meV per atom in nine of ten, but about one magnetic run in fifty ended in another state."}, "notes": ["A learned potential took the relaxation's first steps, and DFT finished it. No distortion of lower symmetry was looked for, except any that an order of spins or orbitals brings, so the crystal may be unstable against one.", "The values with spin–orbit coupling rest on a further run, with no atom moved. All the others leave it out. In our tests on six compounds, our DFT code and VASP differed by 0.01 eV per atom on average in the coupling's effect on the formation energy.", "The hull is built from a list of measured and predicted phases of these elements, in the same method. Most of those were relaxed by a learned potential and then loosely by DFT, which in a few left the potential's cell as it was.", "Without spin–orbit coupling, which lowers free atoms of Tl, Pb, Bi and Po, the cohesive energy is too high.", "A label such as Tl1 counts that element's sites, in the structure's order.", "The formation energy is relative to hcp Tl, orthorhombic S₈ and Cl₂ molecules.", "Our list of phases has no other structure of this formula, so none was compared.", "Without spin–orbit coupling, the gap in r²SCAN+rVV10 of a halide of Tl or Pb is typically about 10% too narrow.", "With spin–orbit coupling a gap in r²SCAN+rVV10 is usually too narrow, so it needn't be nearer the real one than the gap without."], "structure": {"cell": {"a": 8.311, "c": 9.167}, "sites": [["Tl", "4e", 0, 0, 0.3069], ["Tl", "8h", 0.1223, 0.328, 0], ["S", "2a", 0, 0, 0], ["Cl", "8g", 0.1635, 0.6635, 0.25]], "relaxed_in": "r²SCAN+rVV10", "before_relaxation": {"source": "a calculated one from the Materials Project", "space_group": "P4/mnc", "cell": {"a": 8.513, "c": 9.271}, "sites": [["Tl", "4e", 0, 0, 0.3057], ["Tl", "8h", 0.1111, 0.3242, 0], ["S", "2a", 0, 0, 0], ["Cl", "8g", 0.1722, 0.6722, 0.25]]}}, "values": {"formation_energy_eV_per_atom": -1.001, "energy_above_hull_meV_per_atom": 0, "cohesive_energy_eV_per_atom": 3.04, "band_gap_eV": 1.77, "gap_is_direct": true, "least_direct_gap_eV": 1.77, "density_g_per_cm3": 7.34, "volume_Å3_per_atom": 28.78, "magnetic_order": "none", "formation_energy_with_spin_orbit_eV_per_atom": -0.92, "band_gap_with_spin_orbit_eV": 1.56, "least_direct_gap_with_spin_orbit_eV": 1.56, "dimensions_of_bonding": 3, "is_polar": false, "nearest_neighbours_Å": {"Tl–S": 2.81, "Tl–Cl": 3.15}, "neighbours": {"Tl1": "1 S at 2.81 Å, 4 Cl at 3.15 Å and 1 Tl at 3.54 Å", "Tl2": "1 S at 2.91 Å, 6 Cl (2 at 3.21, 2 at 3.30 and 2 at 3.63 Å) and 1 Tl at 3.51 Å", "S": "6 Tl (2 at 2.81 and 4 at 2.91 Å)", "Cl": "8 Tl at 3.15 to 3.63 Å"}, "lowest_mixture_of_other_formulas": [{"formula": "TlCl", "space_group": "Pm-3m", "share_of_atoms": 0.727, "formation_energy_eV_per_atom": -1.214, "structure_is_from": "the Materials Project"}, {"formula": "Tl2S", "space_group": "P3", "share_of_atoms": 0.273, "formation_energy_eV_per_atom": -0.418, "structure_is_from": "the Materials Project"}], "energy_above_that_mixture_meV_per_atom": -4}, "measured": ["Measured on Tl6SCl4 (phase not stated): formation enthalpy -928.1 kJ/mol (298 K, EMF).", "Measured on Tl6SCl4 (phase not stated): formation enthalpy -928.1 kJ/mol, or -0.8745 eV/atom (298 K, EMF)."], "notes_on_the_results": {"notes": ["Through its 1 S and 4 Cl, Tl1 shares faces with 4 Tl, edges with 4 Tl, and corners with 13 Tl (Tl–S/Cl–Tl 122 to 180°). Through its 1 S and 6 Cl, Tl2 shares faces with 7 Tl, edges with 6 Tl, and corners with 13 Tl.", "The relaxed crystal is itself among the listed phases, one from the Materials Project, and the Materials Project or the COD lists a sample in its space group.", "No moments survive from a start with parallel spins.", "The band gap is direct, at Γ."]}, "run_times": {"relaxation_and_ground_state": ["The learned potential PET-MAD, first guess at the structure, which DFT may not use (22 atoms): 19 s on 4 vCPUs (AMD EPYC).", "Our DFT code, r²SCAN+rVV10 single point (22 atoms, 3×3×3 k-mesh, spin-polarised): 9 s on 16 vCPUs (AMD EPYC).", "Our DFT code, r²SCAN+rVV10 single point (22 atoms, 3×3×3 k-mesh): 12 s on 4 vCPUs (AMD EPYC).", "Our DFT code, r²SCAN+rVV10 relaxation, 2 runs (22 atoms): 11 s (3×3×3 k-mesh, 7 steps) and 20 s (64 k-points, 3 steps) on 16 vCPUs (AMD EPYC).", "Our DFT code, r²SCAN+rVV10 single point with band energies (22 atoms, 3×3×3 k-mesh, bands at 52 k-points): 13 s on 16 vCPUs (AMD EPYC).", "Our DFT code, r²SCAN+rVV10 single point with band energies (22 atoms, 3×3×3 k-mesh, bands at 5 k-points): 17 s on 4 vCPUs (AMD EPYC).", "Our DFT code, r²SCAN+rVV10+SOC single point with band energies, 2 runs (22 atoms, 3×3×3 k-mesh): 19 s (with a search for the band edges over many further k-points) and 23 s (bands at 11 k-points) on 16 vCPUs (AMD EPYC).", "Together these used 29 vCPU-minutes."]}}